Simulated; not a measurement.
{"film": "amorphous In–Ga–Zn oxide (In:Ga:Zn = 5:1:6)", "defect": "one H in an oxygen vacancy", "method": "Plane-wave PAW DFT in VASP 6.6.1, with the potentials In_d, Ga_d_GW, Zn, O and H, at 450 eV, in a periodic amorphous cell of about 72 metal atoms, made self-consistent at the one k-point (¼, ¼, ¼). Each run begins with a rough one in PBEsol, which in a charged cell gives a BRMIX warning, as it starts from neutral atoms. Every run is a single point at a structure that r²SCAN relaxed in our DFT code, in a cell that a learned potential had quenched. A defect's structure is a minimum from a search about one site. It needn't be the lowest there, nor its charge the stable one. The cell has one defect for about 100 O, and a uniform background cancels any charge. Its O are matched to the perfect film's by the least movement, which also names any vacant site, and a distance from the defect is from the nearest of that site and its H. r²SCAN and LAK are meta-GGAs, and HSE06 is a screened hybrid. A quadrupole coupling, as NMR sees it, is C_Q = eQV_zz/h, where V_zz is the largest principal value in size of the electric field gradient at the nucleus, with the atoms at rest and no spin. η is that tensor's asymmetry, from 0 to 1, and near 1 the sign of C_Q means little. Q is 2.85783 for ²H, −25.58 for ¹⁷O, 772 for ¹¹⁵In, 107 for ⁷¹Ga and 122 for ⁶⁷Zn, in mb (Pyykkö, Mol. Phys. 116, 1328, 2018), the last good to 8%. The cores are frozen, so their polarisation is left out. The atoms described are any H, any hydroxyl's O, the nearest metal to any H on metal and, where electrons are trapped, the nearby metal or pair of metals whose spheres gain most s electrons in r²SCAN. Beside an H, those must also match the metals that hold the electrons in our DFT code. If that leaves no O or no metal, the most changed one is added, which is that within 4 Å whose 1s level the defect moves most, up or down. In, Ga and Zn count as bonded to O within 2.65, 2.35 and 2.5 Å, and to H within 2.45, 2.2 and 2.25, and H to O within 1.3.", "film's_making": "The film is modelled by 7 cubic, periodic and stoichiometric cells of 162 atoms, with no surface and no hydrogen of their own. A learned potential cooled each from a melt, at 10 K/ps from 1,900 to 700 K, at no pressure. 1 more of this film's cells was dropped for beginning to crystallise. r²SCAN relaxed the cells to zero pressure, though a cube keeps a shear stress of about 1 GPa, and aged them: it put a vacancy (neutral, and +2) or a proton at each O, or a hydride beside each metal atom, relaxed, undid that and relaxed again, and kept any form that was over 0.04 eV lower with no O–O or metal–metal bond. A wider search can still find lower ones. A sputtered or ALD film isn't made so, and its structure may differ.", "known_errors": "Against PySCF's r²SCAN with all electrons in 11 small molecules, the gradients at In, Ga and Zn were on average 10 to 12% too small with the usual potentials, and 2 to 4% with semicore ones, which free the next s and p shells. With either they were about 4% too small at O, and 3% too large at H. In four cells of amorphous InGaZnO₄, semicore potentials raised In's by 10%, Ga's by 9% and Zn's by 4%. No value here is corrected for that. In five defects' cells with the usual potentials, a cutoff of 600 eV or four k-points moved an element's in r²SCAN by under 1% on average. No larger cell was tried, and no second code has repeated a film.", "lab_check": "Against seven measured couplings of Zn, Ga and O in crystalline oxides and hydroxides, r²SCAN's median miss was 20%, which misses our bar of 15%, LAK's 20% and HSE06's 18%. r²SCAN's were 20 to 26% too small at three Ga, 43% at the one Zn, and up to 17% too large at three O. With semicore potentials, which we tried afterwards, its median miss was 18%. We found none at In or H, or in a film.", "series": "Quadrupole couplings: single H atoms in oxygen vacancies in amorphous In–Ga–Zn oxide (In:Ga:Zn = 5:1:6)", "cell": {"name": "cell 6, site 120", "atoms_with_no_defect": "In30 Ga6 Zn36 O90", "side_Å": 12.75, "film's_density_g/cm³": 6.14}, "charge": "+1", "hydrogen_is": "H on metal", "metals_about_the_vacant_site_in_the_perfect_film": "In2Zn2", "atoms_within_4_Å_of_the_defect_or_described_below,_by_their_numbers_in_this_cell,_xyz_in_Å": "the vacant site: -0.14 -0.07 0.08; H 161: 0.00 0.00 0.00; Zn 37: 0.13 -0.25 1.78; In 4: -0.32 0.34 -1.87; In 10: 1.98 -1.45 -0.27; O 96: -1.70 -1.00 1.97; O 86: 0.30 -2.73 -0.19; Zn 42: -2.80 0.26 0.98; O 147: 1.08 2.06 -1.65; O 100: 1.76 -0.62 -2.20; O 90: 1.72 -1.36 1.88; Zn 67: -1.22 -2.71 1.13; O 87: -1.99 1.83 -1.52; O 110: -1.72 -1.41 -2.32; O 77: 0.33 1.20 2.99; O 73: 3.49 0.05 -0.16; Zn 55: -0.85 2.58 2.40; O 152: -2.61 1.98 1.74; In 23: 3.03 1.41 -1.64; Zn 70: -3.10 -2.10 -1.04; O 108: -3.87 -0.39 -0.44; O 85: -0.75 3.72 0.80", "nuclei": [{"nucleus": "²H of atom 161", "is": "an H on metal", "neighbours_(and_how_many_O_each_metal_has)": "Zn at 1.81 Å (3 O), In at 1.93 Å (5 O); nearest O at 2.76 and 2.79 Å", "C_Q_MHz": {"r²SCAN": 0.057, "LAK": 0.059, "HSE06": 0.06}, "η": {"r²SCAN": 0.22, "LAK": 0.23, "HSE06": 0.22}}, {"nucleus": "¹⁷O of atom 73", "is": "the most changed O within 4 Å", "neighbours_(and_how_many_O_each_metal_has)": "Ga at 1.82 Å (4 O), In at 2.07 Å (5 O), In at 2.13 Å (5 O)", "from_the_defect_Å": 3.49, "in_the_perfect_film": "Ga at 1.87 Å (4 O), Ga at 1.97 Å (4 O), In at 2.14 Å (5 O), In at 2.40 Å (6 O)", "moved_from_there_Å": 0.22, "in_the_perfect_film_in_r²SCAN": {"C_Q_MHz": 3.03, "η": 0.21}, "C_Q_MHz": {"r²SCAN": 3.55, "LAK": 3.16, "HSE06": 3.83}, "η": {"r²SCAN": 0.74, "LAK": 0.82, "HSE06": 0.7}}, {"nucleus": "⁶⁷Zn of atom 37", "is": "the nearest metal to an H on metal", "neighbours": "O at 1.90, 1.94 and 1.99 Å; H at 1.81 Å; nearest metal Zn at 2.88 Å", "from_the_defect_Å": 1.74, "in_the_perfect_film": "O at 1.90, 1.93, 1.99 and 1.99 Å; nearest metal Zn at 2.72 Å", "moved_from_there_Å": 0.27, "in_the_perfect_film_in_r²SCAN": {"C_Q_MHz": 22.0, "η": 0.26}, "C_Q_MHz": {"r²SCAN": 25.6, "LAK": 25.8, "HSE06": 26.2}, "η": {"r²SCAN": 0.22, "LAK": 0.22, "HSE06": 0.22}}], "other_atoms_within_4_Å": {"columns": "the atom (and its neighbours), its distance from the defect in Å, C_Q in MHz in the perfect film in r²SCAN, the same here in r²SCAN, LAK and HSE06, and η here in r²SCAN", "rows": ["In 4 (5 O and 1 H, was 6 O) 1.93 -329 -186 -185 -191 0.57", "In 10 (5 O, was 6 O) 2.47 -158 219 218 231 0.43", "O 96 (Zn4) 2.63 -2.00 -2.28 -2.12 -2.40 0.30", "O 86 (In2Zn) 2.72 4.06 4.36 4.08 4.56 0.38", "Zn 42 (4 O) 2.83 17.0 43.5 44.3 44.0 0.39", "O 147 (In3) 2.85 4.59 4.63 4.23 4.90 0.20", "O 100 (In4) 2.89 -3.40 3.41 -3.15 3.62 0.99", "O 90 (InZn3) 2.89 2.51 2.72 2.54 2.87 0.56", "Zn 67 (4 O) 3.05 15.9 13.4 13.7 13.6 0.20", "O 87 (In4) 3.09 1.80 -1.94 -1.78 -2.10 0.93", "O 110 (In2Zn2) 3.17 -1.21 -1.91 -1.78 -2.09 0.30", "O 77 (Zn4) 3.21 3.02 2.63 2.39 2.75 0.60", "Zn 55 (4 O) 3.59 18.3 17.1 17.4 17.6 0.82", "O 152 (In2Zn2) 3.61 -2.31 1.95 1.85 2.04 0.38", "In 23 (5 O) 3.73 -121 85 83 88 0.44", "Zn 70 (4 O) 3.77 -8.2 -11.9 -12.1 -12.4 0.90", "O 108 (InZn3) 3.78 -2.25 -1.46 -1.43 -1.50 0.39", "O 85 (InGaZn) 3.88 5.04 5.00 4.54 5.24 0.42"]}, "run_times": ["r²SCAN ground state, with core levels and field gradients, in VASP, 2 runs (162 atoms): 634 to 852 s each on 16 vCPUs (AMD EPYC, Intel Xeon).", "LAK ground state, with core levels and field gradients, in VASP (162 atoms): 878 s on 16 vCPUs (AMD EPYC).", "HSE06 ground state, with core levels and field gradients, in VASP (162 atoms): 2,172 s on 16 vCPUs (AMD EPYC)."]}